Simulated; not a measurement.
{"formula": "Rb6RuF12", "space_group": "R-3", "property": "magnetic ground state among collinear orders", "method": {"name": "r²SCAN", "program": "dft", "known_error": "On insulators without a U in our tests, it told rightly whether a magnet has a net moment or is an antiferromagnet in 124 of 135, missed measured ordered moments by 0.4 μB on average, and gave an order to 9 of 22 that really have none. Its competing phases and elements may have used any of our builds. Put on one zero, their energies agreed within 0.13 meV per atom in nine of ten, but about one magnetic run in fifty ended in another state."}, "notes": ["The moments are spins alone, and a site's is that within a sphere whose radius is about 0.4 of its atom's shortest bond. That holds only a third to three quarters of a 4d or 5d ion's spin.", "A label such as F1 counts that element's sites, in the structure's order."], "caution": "Some of these results are doubtful; see the notes after them.", "values": {"magnetic_order": "ferromagnetic", "kind_of_order_is_decided_in_this_method": false, "net_moment_μB_per_formula_unit": 4.0, "magnetisation_T": 0.1, "site_moments_μB": {"Ru": 1.63, "F1": 0.16, "F2": 0.12}, "list_of_orders": [{"order": "parallel spins", "energy_meV_per_magnetic_atom": 0}, {"order": "spins opposed in all of the Ru–Ru pairs at 7.86 Å", "energy_meV_per_magnetic_atom": 0.9}, {"order": "spins opposed in 1/3 of the Ru–Ru pairs at 7.86 Å", "energy_meV_per_magnetic_atom": 2.1}, {"order": "spins opposed in 2/3 of the Ru–Ru pairs at 7.86 Å", "energy_meV_per_magnetic_atom": 2.2}]}, "structure": {"cell": {"a": 12.033, "c": 11.03}, "sites": [["Rb", "18f", 0.0272, 0.2352, 0.6441], ["Ru", "3a", 0, 0, 0], ["F", "18f", 0.0208, 0.2266, 0.3962], ["F", "18f", 0.0204, 0.1366, 0.9031]], "relaxed_in": "r²SCAN", "starting_structure": "a calculated one from the Alexandria database"}, "ground_state": {"method": "r²SCAN", "program": "dft", "energy_above_hull_meV_per_atom": 70}, "notes_on_the_results": {"notes": ["By their coarse meshes of k-points, the list's energies can be several meV off.", "The magnetic order is undecided, since the lowest states are too close to rank with confidence. One of them has opposed spins and no net moment, and the values are for another.", "No state is clearly lower than this one, of those found from seven collinear starts. The list's distances and energies, per Ru, are from rougher runs with fewer k-points, on the structure relaxed from parallel spins. With the full k-points, and relaxed only where that promised a gain, the best other state lies 0.9 meV per Ru higher. The list leaves out the state without moments, which lies at +1875.", "The Ru ions lie on a symmetry axis and, by a rough count from the net moment, may have their d level partly filled. Uniform strains that split it led to no clearly lower state, but no run started from a Jahn–Teller distortion that alternates from ion to ion. So r²SCAN could have missed a gap that needs such a distortion, or an order of the orbitals or charges.", "Without a U, the gap in r²SCAN of a compound with moments on an open d shell can be several times too narrow.", "The ground state leaves out spin–orbit coupling, which is strong on Ru, and can change or remove the moments, and with them the order and any gap."]}}